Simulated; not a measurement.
{"formula": "AgCuCdSiTe4", "space_group": "I-4", "property": "Seebeck coefficient against doping and temperature", "of": {"carriers": "holes"}, "method": {"name": "Boltzmann equation at a constant relaxation time, on r²SCAN's bands with spin–orbit coupling and without rVV10", "program": "The DFT code and BoltzTraP2 26.3.1", "known_error": "In our tests on 18 doped crystals with gaps under 1 eV in r²SCAN, it missed 76 measured coefficients by 24 μV/K in the median, and nine in ten by under 100."}, "notes": ["BoltzTraP2 interpolated the bands from 172 k-points that symmetry leaves distinct, and misses further points near the edges by about 1 meV.", "The undoped values hang on the gap, and the coefficient above all on the assumption that electrons and holes have the same relaxation time. At 300 K they hold only for a perfect crystal, since a real one's defects can outnumber so few carriers. At 300 K the coefficient can be tens of μV/K off, since the sums count no state over 18 kT from the Fermi level.", "Each mass is that of one parabolic band with as many holes and the same conductivity or Seebeck coefficient. Those are of the holes alone, and count the undoped crystal's own among them.", "The values without an axis are for grains of all orientations side by side.", "While one sign of carrier conducts, the coefficient depends on how the relaxation time changes with energy, and not on its length. The second set of values has scattering in proportion to the density of states, which in doped crystals missed measurements by more, nearly always falling short, and sometimes had the wrong sign.", "Doping only moves the Fermi level in the static crystal's bands, which is crude at 10²¹ per cm³. Phonon drag and polarons are left out, and whether the crystal can be so doped or so heated isn't calculated.", "The remaining notes are on the crystal's structure and ground state.", "r²SCAN+rVV10 puts Cu's and Ag's filled d levels too high, so such a compound's gap is typically 0.6 to 1.1 eV too narrow, and can close.", "With spin–orbit coupling a gap in r²SCAN+rVV10 is usually too narrow, so it needn't be nearer the real one than the gap without."], "caution": "Some of these results are doubtful; see the notes after them.", "values": {"net_doping_per_cm3": [1e+18, 1e+19, 1e+20, 1e+21], "seebeck_coefficient_microvolt_per_K": {"300 K": [446, 255, 99, 38], "600 K": [505, 355, 177, 76], "900 K": [-45, 371, 238, 108]}, "seebeck_coefficient_with_scattering_by_density_of_states_microvolt_per_K": {"300 K": [355, 181, 54, 1], "600 K": [130, 273, 108, 5], "900 K": [-270, 78, 149, 20]}, "seebeck_coefficient_by_axis_microvolt_per_K": {"a": {"300 K": [445, 256, 100, 40], "600 K": [503, 357, 180, 81], "900 K": [-72, 370, 244, 115]}, "c": {"300 K": [447, 255, 97, 32], "600 K": [508, 351, 172, 64], "900 K": [17, 373, 229, 94]}}, "conductivity_over_relaxation_time_1e18_per_ohm_m_s": {"300 K": [0.057, 0.56, 5.2, 37], "600 K": [0.053, 0.51, 4.8, 35], "900 K": [0.21, 0.48, 4.3, 33]}, "conductivity_over_relaxation_time_by_axis_1e18_per_ohm_m_s": {"a": {"300 K": [0.054, 0.54, 5.0, 37], "600 K": [0.052, 0.49, 4.6, 36], "900 K": [0.22, 0.47, 4.2, 34]}, "c": {"300 K": [0.062, 0.61, 5.6, 36], "600 K": [0.057, 0.54, 5.0, 34], "900 K": [0.2, 0.5, 4.4, 31]}}, "undoped_seebeck_coefficient_microvolt_per_K": {"300 K": -558, "600 K": -270, "900 K": -179}, "undoped_seebeck_coefficient_with_scattering_by_density_of_states_microvolt_per_K": {"300 K": -830, "600 K": -410, "900 K": -272}, "undoped_seebeck_coefficient_by_axis_microvolt_per_K": {"a": {"300 K": -574, "600 K": -294, "900 K": -204}, "c": {"300 K": -528, "600 K": -219, "900 K": -121}}, "undoped_conductivity_over_relaxation_time_1e18_per_ohm_m_s": {"300 K": 5.8e-05, "600 K": 0.023, "900 K": 0.23}, "undoped_conductivity_over_relaxation_time_by_axis_1e18_per_ohm_m_s": {"a": {"300 K": 5.8e-05, "600 K": 0.023, "900 K": 0.25}, "c": {"300 K": 5.9e-05, "600 K": 0.022, "900 K": 0.21}}, "undoped_carriers_of_each_sign_per_cm3": {"300 K": 180000000000000.0, "600 K": 1.1e+17, "900 K": 1.4e+18}, "fermi_level_below_the_valence_band_top_eV": {"300 K": [-0.06, 0.01, 0.11, 0.36], "600 K": [-0.19, -0.07, 0.08, 0.35], "900 K": [-0.29, -0.17, 0.03, 0.32]}, "conductivity_mass_in_electron_masses": {"300 K": [0.5, 0.5, 0.55, 0.77], "600 K": [0.55, 0.56, 0.59, 0.8], "900 K": [0.63, 0.63, 0.66, 0.86]}, "seebeck_mass_in_electron_masses": {"300 K": [0.69, 0.71, 0.77, 1.3], "600 K": [0.79, 0.79, 0.84, 1.3], "900 K": [0.91, 0.91, 0.96, 1.3]}, "highest_power_factor_over_relaxation_time_1e10_W_per_m_K2_s": {"300 K": 5.2, "600 K": 20, "900 K": 38}, "doping_at_that_power_factor_per_cm3": {"300 K": 6e+19, "600 K": 1e+21, "900 K": 1e+21}, "seebeck_coefficient_at_that_power_factor_microvolt_per_K": {"300 K": 129, "600 K": 76, "900 K": 108}, "with_a_coefficient_of_at_least_100_microvolt_per_K": {"highest_power_factor_over_relaxation_time_1e10_W_per_m_K2_s": {"600 K": 18}, "doping_at_that_power_factor_per_cm3": {"600 K": 4e+20}, "seebeck_coefficient_at_that_power_factor_microvolt_per_K": {"600 K": 101}}, "gap_of_these_bands_eV": 0.5}, "structure": {"cell": {"a": 6.231, "c": 12.021}, "sites": [["Ag", "2a", 0, 0, 0], ["Cu", "2b", 0, 0, 0.5], ["Cd", "2c", 0, 0.5, 0.25], ["Si", "2d", 0, 0.5, 0.75], ["Te", "8g", 0.2151, 0.2581, 0.6214]], "relaxed_in": "r²SCAN+rVV10", "starting_structure": "a calculated one from the Open Quantum Materials Database"}, "ground_state": {"method": "r²SCAN+rVV10", "program": "dft", "energy_above_hull_meV_per_atom": 12, "magnetic_order": "none"}, "notes_on_the_results": {"notes": ["The undoped crystal's own electrons and holes change the coefficient by 10 μV/K or more up to 10¹⁸ per cm³ at 600 K and up to 10¹⁹ at 900 K, and the second set's often at heavier doping and lower temperature too. Those values, of which some even have their sign reversed, hang on the gap, and on giving electrons and holes the same relaxation time. r²SCAN usually makes a gap too narrow. HSE06 gives these bands a gap of 0.96 eV.", "The bands have a gap of 0.50 eV, against a gap of 0.67 eV without spin–orbit coupling.", "Within 0.3 eV of their top, the valence bands have maxima at Γ (one valley) and at Γ (one valley, 0.03 eV lower).", "The highest power factor is sought among the dopings of 10¹⁷ to 10²¹ per cm³ that give the coefficient the carriers' own sign, and leave the Fermi level within 0.5 eV of the gap. At 600 and 900 K it is still rising at one of those limits. At 600 K its coefficient is under 100 μV/K in size, so the carriers' own conduction of heat would leave a poor thermoelectric."]}, "run_times": {"this_property": ["r²SCAN single point, 2 runs (8 atoms): 13 s (36 k-points) and 16 s (200 k-points) on 4 vCPUs.", "r²SCAN single point with band energies, 2 runs (8 atoms, 5×5×5 k-mesh): 21 s (bands at 3 k-points) and 62 s (bands at 87 k-points) on 4 vCPUs (Intel Xeon).", "r²SCAN+SOC single point with band energies, 4 runs (8 atoms, 75 k-points): from 19 s (bands at 21 k-points) to 45 s (bands at 83 k-points) on 16 vCPUs (AMD EPYC), summing to 2.2 min.", "BoltzTraP2, band interpolation and Boltzmann transport (8 atoms, 12 bands, 172 irreducible k-points): 10 s on 4 vCPUs (AMD EPYC).", "BoltzTraP2, band interpolation and search for valleys (8 atoms, 12 bands, 172 irreducible k-points): 8 s on 4 vCPUs (AMD EPYC).", "Together these used 43 vCPU-minutes."]}}